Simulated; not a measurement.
{"material": "amorphous Hf₅₉Nb₂₉Y₁₂ oxide", "nominal_atomic_percent": {"Hf": 19.12, "Nb": 9.4, "O": 67.59, "Y": 3.89}, "how_its_cells_were_made": "The learned potential PET-MAD-S 1.6 cooled 6 melts of about 100 atoms (starting temperature 4300 to 4500 K) at 95 to 99 K/ps, with its pressure corrected to DFT's, to 45% of their starting temperature, and then to 300 K in a few ps. VASP, in r²SCAN+rVV10 without spin, then relaxed each glass's atoms and volume at 0 K. Springs kept the hot anions from pairing. So fast a quench leaves more disorder than a real glass has, and the composition may really crystallise or unmix.", "cell": "Number 2 of 6. One cell's values scatter about the glass's.", "atoms_in_the_cell": {"Hf": 19, "Nb": 9, "O": 65, "Y": 3}, "structure": {"method": "A learned potential's quench, last relaxed in r²SCAN+rVV10 by our DFT code.", "cubic_cell_side_angstrom": 10.694, "positions_angstrom": {"Hf": [[4.22, 9.25, 1.55], [8.43, 0.14, 9.64], [0.7, 1.32, 8.67], [4.37, 5.55, 3.01], [7.25, 7.98, 3.37], [10.36, 5.45, 4.3], [5.0, 7.33, 6.2], [1.5, 7.29, 6.0], [8.42, 6.93, 6.39], [10.07, 10.45, 6.14], [8.19, 3.06, 5.28], [10.44, 2.01, 3.06], [5.66, 8.66, 9.23], [4.73, 3.38, 5.57], [0.18, 5.26, 8.23], [7.49, 4.84, 2.58], [5.73, 2.87, 0.58], [5.59, 5.49, 8.84], [7.23, 0.44, 2.59]], "Nb": [[3.46, 0.93, 10.09], [8.83, 3.34, 0.03], [6.56, 2.5, 8.2], [1.62, 6.95, 2.24], [2.76, 6.73, 9.66], [3.55, 1.74, 2.78], [1.58, 3.11, 6.13], [10.1, 9.57, 1.97], [6.91, 10.49, 6.27]], "O": [[3.72, 2.6, 0.96], [0.81, 5.18, 6.25], [8.38, 5.27, 0.9], [4.59, 5.66, 5.1], [0.86, 8.66, 2.8], [1.3, 5.28, 9.87], [3.09, 1.93, 5.2], [9.49, 6.81, 8.08], [5.56, 4.47, 1.71], [1.72, 6.36, 4.19], [7.58, 2.95, 1.56], [1.69, 7.48, 0.4], [10.01, 10.55, 8.26], [1.05, 1.19, 6.63], [5.64, 9.25, 7.17], [6.7, 7.72, 5.2], [3.6, 7.62, 2.6], [8.66, 9.47, 3.24], [0.52, 3.35, 4.57], [3.0, 0.13, 1.09], [4.03, 8.03, 10.53], [8.51, 1.56, 3.6], [3.08, 3.99, 6.66], [9.79, 1.84, 9.8], [0.59, 3.23, 7.84], [1.68, 6.92, 8.03], [8.42, 9.21, 6.35], [8.83, 5.02, 5.84], [8.31, 0.02, 0.98], [3.65, 10.62, 3.42], [6.56, 3.76, 4.5], [3.85, 5.22, 9.86], [5.86, 1.75, 6.35], [2.8, 5.35, 1.81], [9.11, 3.91, 3.58], [8.5, 1.05, 6.0], [1.9, 2.15, 10.03], [0.23, 5.71, 2.27], [6.39, 6.88, 10.03], [6.45, 10.49, 4.49], [1.79, 2.28, 2.58], [5.52, 4.01, 7.4], [0.92, 9.18, 6.2], [5.52, 1.38, 2.08], [7.38, 1.91, 10.06], [10.2, 7.22, 5.37], [9.75, 8.45, 0.56], [6.65, 6.5, 7.37], [9.39, 4.61, 9.44], [5.02, 10.26, 10.32], [4.09, 3.48, 3.57], [3.31, 8.28, 5.67], [4.32, 7.15, 8.18], [2.48, 0.09, 8.76], [10.26, 3.17, 1.26], [8.09, 3.07, 7.42], [6.66, 4.05, 9.74], [4.83, 2.1, 9.42], [7.03, 0.54, 8.16], [8.58, 6.47, 3.47], [6.13, 6.5, 2.75], [0.24, 0.43, 4.36], [6.12, 9.25, 2.15], [7.63, 8.99, 9.45], [0.07, 0.53, 1.62]], "Y": [[2.44, 10.45, 5.25], [1.7, 3.79, 0.78], [8.59, 6.95, 10.13]]}}, "density": {"method": "The volume that VASP's r²SCAN+rVV10 gave after the learned potential's quench.", "known_error": "It was 4% from the measured density (root mean square) in 45 oxide glasses and dense films.", "g_per_cm3": 7.51}, "thermal_conductivity": {"method": "Calculated by the harmonic theory of Allen and Feldman, in r²SCAN+rVV10 without spin, by our plane-wave PAW DFT code. That relaxed the cell's atoms again at its volume, to 0.003 eV/Å, and found its force constants by perturbation theory, at 500 eV and Γ. They were interpolated to 4×4×4 wavevectors, with the long-ranged forces of the Born charges. A mode's diffusivity sums its couplings to the others by the heat flux, and we gave that sum's delta function a Gaussian's standard deviation of 1.2 meV, which is four spacings of the lower half of the modes. The modes have Bose–Einstein statistics, and the structure is frozen at every temperature. Anharmonicity, the long free paths of sound waves, any electrons' heat and a film's interfaces are left out.", "known_error": "It usually reads low, and it failed its check on films. For about 55 bulk oxide glasses at room temperature, it gave a median 0.8 of the measured value, and 0.65 to 1.1 for eight in ten. About a quarter of those were measured as diffusivities, which we multiplied by our own heat capacities. For 19 oxide and nitride films the median was 0.8 too, but that range was 0.5 to 1.6, and it predicted the changes between one laboratory's films no better than assuming none. In–Zn and In–Ga–Zn oxides read 0.45 to 0.75, and no oxide of Hf or Zr could be checked. Other temperatures are nearly unchecked, and the cold values can be much lower still, as Si₃N₄'s was at 100 K.", "at_300_k_w_per_m_k": 0.858, "along_x_y_and_z_at_300_k_w_per_m_k": [0.882, 0.85, 0.841], "by_temperature_w_per_m_k": {"100 K": 0.415, "150 K": 0.577, "200 K": 0.7, "250 K": 0.791, "300 K": 0.858, "400 K": 0.942, "500 K": 0.99, "600 K": 1.02}}, "dielectric_response": {"method": "Perturbation theory in r²SCAN+rVV10 by our DFT code, on a shifted 2×2×2 mesh, with the ions' part from the harmonic modes at Γ. One soft mode can dominate that part in a cell.", "known_error": "These weren't themselves checked against measurements. In 356 oxide cells both constants were a median 2% above those of a method in VASP, whose static constant erred by about 25% against measured oxides. That one was 1.6 to 1.8 times too high for five of nine films with much La or Zr, and only 0.4 to 0.6 of the four highest measured constants, those of Nb₂O₅, SrTa₂O₆, LaLuO₃ and a bismuth borate.", "electronic_dielectric_constant": 4.48, "static_dielectric_constant": 20.0, "mean_born_charges_e": {"Hf": 5.11, "Nb": 5.7, "O": -2.47, "Y": 4.07}}, "run_times": ["r²SCAN+rVV10 relaxation, perturbation theory with a field and Allen–Feldman sums in our DFT code (96 atoms): 706 s on 16 vCPUs (AMD EPYC)."]}